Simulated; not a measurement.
{"formula": "BaF2", "space_group": "Fm-3m", "property": "relaxed structure and ground state", "method": {"name": "AM05", "program": "VASP 6.6.1", "in_general": "The crystal is relaxed with density functional theory in VASP, a plane-wave PAW code, using AM05, a GGA functional, with spin. DFT starts from a learned potential's guess (PET-MAD or PET-OMat) where that lies near the starting structure, and from the starting structure too where the guess goes far. A few collinear magnetic orders are tried wherever a moment survives, and the relaxation keeps the starting symmetry unless such an order lowers it. All this is at 0 K, for perfectly ordered crystals, without zero-point energy, spin–orbit coupling, a Hubbard U or long-range dispersion forces. VASP gives the energies, forces and stresses, and our own optimiser moves the atoms and the cell, with the stress corrected for the finite cutoff."}, "values": {"volume_Å3_per_atom": 19.65, "density_g_per_cm3": 4.94, "band_gap_eV": 6.96, "least_direct_gap_eV": 7.06, "magnetic_order": "none"}, "structure": {"cell": {"a": 6.178}, "sites": [["Ba", "4a", 0, 0, 0], ["F", "8c", 0.25, 0.25, 0.25]], "relaxed_in": "AM05", "starting_structure": "a measured one from the Crystallography Open Database", "before_relaxation": {"space_group": "Fm-3m", "cell": {"a": 6.2}, "sites": [["Ba", "4a", 0, 0, 0], ["F", "8c", 0.25, 0.25, 0.25]]}}, "measured": ["Measured at an unlisted temperature: a = 6.200 Å (Wyckoff, Crystal Structures, volume 1, 1963; COD 9009004). The relaxed volume is 1.1% smaller."], "notes_on_the_results": {"notes": ["Relaxed BaF₂: space group Fm-3m, 3 atoms in the primitive cell, 19.65 Å³ per atom, 4.94 g/cm³", "Neighbours: Ba has 8 F at 2.68 Å [BaF₈ cube]. F has 4 Ba at 2.68 Å.", "Elemental F couldn't be calculated in AM05, so there is no formation energy.", "Magnetism: no moments survive from a start with parallel spins.", "Band gap (AM05): 6.96 eV, indirect, from a point near k = (0.46, 0.46, 0) to Γ. The least direct gap is 7.06 eV, at Γ. Here k is in the reciprocal axes of the conventional cell."]}, "run_times": {"this_calculation": ["VASP, AM05 single point, 2 runs (3 atoms): 11 s (7×7×7 k-mesh) and 14 s (5×5×5 k-mesh, spin-polarised, light settings) on 16 vCPUs.", "The learned potential PET-OMat, finite-difference Hessian to precondition DFT's relaxation (3 atoms): 10 s on 4 vCPUs (AMD EPYC).", "VASP, AM05 relaxation (3 atoms, 5×5×5 k-mesh, 3 steps): 23 s on 16 vCPUs (AMD EPYC).", "VASP, AM05 single point with band energies (3 atoms, 6×6×6 k-mesh, bands at 57 k-points): 20 s on 16 vCPUs (AMD EPYC).", "Together these used 19 vCPU-minutes."]}}